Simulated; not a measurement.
{"formula": "Sc6Ni2Ru", "space_group": "Immm", "property": "electric field gradients and quadrupole couplings", "method": {"name": "r²SCAN", "program": "our DFT code", "known_error": "In our tests on 74 crystals, none a known magnet or with a U, 83 quadrupole couplings lay typically 10% from the measured ones, but small ones can be far off, and in four salts with nearly degenerate d orbitals Fe's Mössbauer splittings were mostly 1.6 to 3 times too large."}, "notes": ["The gradients are for atoms at rest. Vzz is the tensor's principal value of largest size. A coupling is the size of eQVzz/h, for the isotope's tabulated quadrupole moment Q (Stone, IAEA, INDC(NDS)-0833, 2021). A site's number counts its element's sites in the structure's order.", "The gradients are those of the magnetic state, whose order, uneven filling of the orbitals or slight distortion can give a site a gradient or an asymmetry that the structure's symmetry forbids. Where it makes a site's atoms differ, the largest is given. An NQR line leaves out the hyperfine field of that order, which would split it."], "caution": "Some of these results are doubtful; see the notes after them.", "values": {"sites": {"Sc1": {"Vzz_1e21_V_per_m2": -2.32, "asymmetry": 0.3, "Vzz_axis": "at 20° to its shortest bond (to Ni)", "isotope": "45Sc", "quadrupole_coupling_size_MHz": 12.3, "highest_NQR_line_MHz": 2.62}, "Sc2": {"Vzz_1e21_V_per_m2": -1.87, "asymmetry": 0.96, "Vzz_axis": "at 16° to its shortest bond (to Ni)", "isotope": "45Sc", "quadrupole_coupling_size_MHz": 9.93, "highest_NQR_line_MHz": 1.92}, "Sc3": {"Vzz_1e21_V_per_m2": 1.98, "asymmetry": 0.4, "Vzz_axis": "along c", "isotope": "45Sc", "quadrupole_coupling_size_MHz": 10.5, "highest_NQR_line_MHz": 2.22}, "Ni1": {"Vzz_1e21_V_per_m2": 3.22, "asymmetry": 0.92, "isotope": "61Ni", "quadrupole_coupling_size_MHz": 12.6, "highest_NQR_line_MHz": 7.13}, "Ni2": {"Vzz_1e21_V_per_m2": 3.01, "asymmetry": 0.6, "isotope": "61Ni", "quadrupole_coupling_size_MHz": 11.8, "highest_NQR_line_MHz": 6.23}, "Ru1": {"Vzz_1e21_V_per_m2": 1.02, "asymmetry": 0.03, "isotope": "101Ru", "quadrupole_coupling_size_MHz": 11.3, "highest_NQR_line_MHz": 3.4}, "Ru2": {"Vzz_1e21_V_per_m2": -21.4, "asymmetry": 0.55, "isotope": "101Ru", "quadrupole_coupling_size_MHz": 238, "highest_NQR_line_MHz": 67.7}}}, "structure": {"cell": {"a": 8.582, "b": 8.81, "c": 8.984}, "sites": [["Sc", "8l", 0, 0.1752, 0.2006], ["Sc", "8m", 0.322, 0, 0.2573], ["Sc", "8n", 0.3113, 0.2638, 0], ["Ni", "4e", 0.1492, 0, 0], ["Ni", "4g", 0, 0.3756, 0], ["Ru", "2b", 0, 0.5, 0.5], ["Ru", "2c", 0.5, 0.5, 0]], "relaxed_in": "r²SCAN", "starting_structure": "a calculated one from the Alexandria database"}, "ground_state": {"method": "r²SCAN", "program": "our DFT code", "energy_above_hull_meV_per_atom": 20, "magnetic_order": "ferromagnetic", "kind_of_order_is_decided_in_this_method": false}, "notes_on_the_results": {"notes": ["The gradient at Ni1 and Ni2 is less sure than the known error says. In our repeats of gradients over 0.3 × 10²¹ V/m² that passed our other checks, our DFT code's and VASP's sizes differed by over a quarter at 17 of 48 sites of Ni and 12 of 44 of Ir, against 4% of all others.", "At Ni1, Ni2, Ru1 and Ru2, a coarser mesh of k-points may change the gradient by up to a quarter, or by 0.04 × 10²¹ V/m² where it is small.", "Where the asymmetry is near 1, Vzz's sign and axis say little.", "The remaining notes are on the crystal's structure and ground state.", "The magnetic order is undecided, since the lowest states are too close to rank with confidence. DFT often gives a metal weak moments that the real one lacks, so this one's may not be real."]}, "run_times": {"this_property": ["Our DFT code, r²SCAN single point with electric field gradients, 2 runs (18 atoms, spin-polarised): 86 s (256 k-points) and 1.7 min (576 k-points) on 16 vCPUs (AMD EPYC)."]}}